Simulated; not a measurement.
{"formula": "C8H12MnN2O4S", "space_group": "Pmc2_1", "property": "lattice thermal conductivity", "of": {"temperature_K": 300}, "method": {"name": "the phonons' Boltzmann equation by relaxation times, with three-phonon and isotope scattering but none by spins, and wave-like tunnelling between branches, on forces from r²SCAN+rVV10", "program": "The DFT code and phono3py 4.13, with our own scripts for the force constants", "known_error": "In our tests near 300 K, some in PBEsol, crystals that were too anharmonic for this method or had imaginary modes came out at 0.3 to 4 times the measured value."}, "notes": ["The forces are those of the antiferromagnetic state that was calculated, at 0 K. Heat that the spins carry is left out, and so is their scattering of phonons. That scattering would lower the lattice's part, above all where the spins are disordered. In our test at 300 K, MnF₂, MnO and MnTe, and NiO and Fe₂O₃ with a U, came out at 0.7 to 1.4 times their measured conductivities, but Cr₂O₃ at 3.4 times.", "Hydrogen's zero-point motion is large, and its effect on the force constants is left out. An element's sites are numbered in the order in which the structure lists them.", "Wavevectors q are in the reciprocal axes of the conventional cell.", "The remaining notes are on the crystal's structure and ground state.", "Without a U, the gap in r²SCAN+rVV10 of a compound with moments on an open d shell can be several times too narrow.", "r²SCAN+rVV10 can choose the wrong magnetic order, or give one to a crystal that really has none."], "caution": "Some of these results are doubtful; see the notes after them.", "values": {"conductivity_W_per_m_K": null}, "structure": {"cell": {"a": 10.991, "b": 4.852, "c": 9.663}, "sites": [["N", "4c", 0.3374, 0.0652, 0], ["H", "2a", 0, 0.1215, 0.3566], ["H", "2a", 0, 0.3897, 0.7108], ["H", "4c", 0.1951, 0.4271, 0.1248], ["H", "4c", 0.2122, 0.1989, 0.4053], ["H", "4c", 0.2405, 0.111, 0.8181], ["H", "4c", 0.326, -0.0134, 0.6012], ["H", "4c", 0.3607, 0.2685, 0.0009], ["Mn", "2b", 0.5, 0.1445, 0.4194], ["C", "2a", 0, 0.0424, 0.9333], ["C", "2a", 0, 0.451, 0.1319], ["C", "4c", 0.1107, 0.143, 0.9818], ["C", "4c", 0.1102, 0.349, 0.0825], ["C", "4c", 0.2253, 0.0223, 0.9209], ["O", "2b", 0.5, 0.1188, 0.7422], ["O", "2b", 0.5, 0.4709, 0.5696], ["O", "4c", 0.3911, 0.4503, 0.2855], ["S", "2b", 0.5, 0.4218, 0.7218]], "relaxed_in": "r²SCAN+rVV10", "starting_structure": "a measured one from the Crystallography Open Database"}, "ground_state": {"method": "r²SCAN+rVV10", "program": "dft", "energy_above_hull_meV_per_atom": 146, "magnetic_order": "antiferromagnetic"}, "notes_on_the_results": {"notes": ["The conductivity isn't settled, since the fitted force constants give imaginary phonons, among them one of 22i cm⁻¹ at q = (1/2, 1/2, 0) (in the Brillouin zone of Pmc2_1), with 35% of its kinetic energy on O (19% on O2 and 14% on O3), 26% on H, 25% on C (12% on C5) and 11% on N, so the crystal may be unstable at 0 K in this method, though the error from the fit or the k-points can be as large in a soft mode.", "With the imaginary modes simply left out, phono3py gives 3.1 W/(m K) at 300 K, as a mean over directions, with principal values from 1.6 to 4.2. That is by relaxation times and tunnelling, and without four-phonon scattering. It may be far off, and counts as no value. In our test in DFT, five real crystals with modes of up to 110i cm⁻¹ came out at 0.3 to 1.9 times their measured conductivities.", "Its harmonic spectrum, by frozen waves, leaves it unsettled whether any mode is imaginary. The lowest came out at 36i cm⁻¹ at q = (1/2, 1/2, 0)."]}, "run_times": {"this_property": ["Drawing of randomly displaced supercells: 27 s on 4 vCPUs (AMD EPYC).", "r²SCAN+rVV10 single point, 40 runs (spin-polarised): from 25 s (336 atoms, 1 k-point) to 2.2 min (560 atoms, 2 k-points) on 16 vCPUs (AMD EPYC), summing to 45 min.", "PBEsol+U single point, 2 runs (112 atoms, spin-polarised): 17 s (16 k-points) and 24 s (36 k-points) on 16 vCPUs (AMD EPYC).", "PBEsol+U relaxation (112 atoms, 16 k-points, spin-polarised, 11 steps): 58 s on 16 vCPUs (AMD EPYC).", "PBEsol+U single point with band energies, 2 runs (112 atoms, 36 k-points, spin-polarised): 91 s (bands at 26 k-points) and 2.3 min (bands at 54 k-points) on 16 vCPUs.", "PBEsol+U DFPT permittivity and Born charges with their ground state (112 atoms, 16 k-points, further k-points of its own for the field's response, spin-polarised): 3.8 min on 16 vCPUs (Intel Xeon).", "phono3py, harmonic phonons, after a fit of force constants to given forces (56 atoms, 63 q-points): 19 min on 32 vCPUs (AMD EPYC).", "phono3py, phonon Boltzmann transport by relaxation times with three-phonon scattering, after a fit of force constants to given forces (56 atoms, 63 q-points): 22 min on 32 vCPUs (AMD EPYC).", "Together these used 36 vCPU-hours."]}}